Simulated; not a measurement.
{"material": "WB on AlSb(001)", "family": "metallic compounds on III–V and II–VI semiconductors", "design": {"semiconductor": "AlSb", "face": "(001)", "contact": "WB"}, "name": "WB on AlSb(001)", "semiconductor": "AlSb", "semiconductor_face": "(001)", "contact": "WB", "contact_structure": "relaxed from COD 9008954", "contact_space_group": "I4_1/amd", "spin": "none, so any magnetic order is left out", "terminating_element": null, "segregated_element": null, "method": "Periodic cells of alternating semiconductor and contact, each with two interfaces and its own orientation of the contact, which takes the strain. The learned potential PET-MAD chose each cell's endings and arrangement. Our DFT code then relaxed all but the semiconductor's middle in r²SCAN (PAW, 480 eV). A barrier joins r²SCAN's Fermi level to the bulk's HSE06 band edges through the electrostatic potential in that middle, with spin–orbit coupling in the valence edge. It and the interface energy are means of the cell's two interfaces. The interface energy is against the bulk semiconductor and the strained contact, whose strain energy is the learned potential's, at the chemical potentials given, which are in the middle of any range that is left free, and against the pure element for any added atoms. That with no reservoir has each cell at the potentials that favour it least, of those that the two crystals allow. A relaxation has settled once its forces are under 0.12 eV/Å and the next step promises under 0.03 eV, or once they are under 0.35 eV/Å and two steps have gained under 0.03 eV.", "check_against_measurements": {"summary": "This method failed its comparison with measurements on such contacts. Against 47 published barriers of cleanly laid contacts on III–V crystals, nearly all pure metals and two on an antimony-covered face, it was 0.30 eV off (root mean square), and 0.19 eV too low on average. The difference between two contacts on one crystal was 0.22 eV off, which is worse than the 0.17 eV of predicting none, though the difference between two semiconductors under one metal did beat that. These compounds, the ordered alloys and interface energies are unchecked. So these values are this method's, and aren't known to be a real contact's.", "properties": {}}, "notes": ["with one cell, the barrier is that of the arrangement found, and another search could give a different one", "every interface is clean and at 0 K; the search lets the outer 3 to 4 Å of each crystal mix, which for a reactive metal can take up most or all of the contact, as that may be only 11 Å thick", "the search is short and can miss the lowest arrangement, and the barriers have no image lowering or band bending", "the k-mesh is shifted to leave out the zone's centre, so states at a band's very edge aren't sampled; a negative barrier means that the Fermi level lies in the band, and its size is rough", "VASP supplied the band edges' small steps from the k-mesh to the true extrema, and the spin–orbit shift"], "electron_barrier_eV": 0.95, "hole_barrier_eV": 0.62, "hse06_band_gap_eV": 1.57, "interface_energy_J_per_m2": 1.42, "interface_energy_with_no_reservoir_J_per_m2": 1.53, "values_are": "means over the cells", "cells_without_a_result": 0, "barrier_standard_error_eV": 0.18, "barrier_standard_error_is": "from the difference between a cell's two interfaces", "chemical_potentials_against_the_elements_eV": {"Al": -0.27, "Sb": -0.27, "W": -0.38, "B": -0.38}, "cells": [{"contact_face": "(001)", "contact_strains_percent": [-1.2, -1.2], "area_angstrom2": 38.2, "formula": "Al18B24Sb16W24", "electron_barrier_eV": 0.95, "hole_barrier_eV": 0.62, "interface_energy_J_per_m2": 1.42, "rough_electron_barriers_at_the_semiconductors_upper_and_lower_faces_from_the_field_in_its_middle_eV": [1.13, 0.77], "k_mesh": [4, 4, 1], "largest_force_eV_per_angstrom": 0.145, "relaxation_settled": true, "thickest_mixed_layer_angstrom": 0.0, "contact_atoms": 48, "contact_atoms_over_3.6_angstrom_from_the_semiconductors": 32, "structure_from_the_learned_potential": {"lattice_angstrom": [[4.37, 4.37, 0.0], [-4.37, 4.37, 0.0], [2.192, 0.003, 37.873]], "species": ["W", "W", "W", "W", "B", "B", "B", "B", "B", "B", "B", "B", "W", "W", "W", "W", "Al", "Al", "Sb", "Sb", "Sb", "Sb", "Al", "Al", "Sb", "Sb", "Al", "Al", "Sb", "Sb", "Al", "Al", "Sb", "Sb", "Al", "Al", "Sb", "Sb", "Al", "Al", "Sb", "Sb", "Al", "Al", "Sb", "Sb", "Al", "Al", "Al", "Al", "W", "W", "W", "W", "B", "B", "B", "B", "B", "B", "B", "B", "W", "W", "W", "W", "W", "W", "W", "W", "B", "B", "B", "B", "B", "B", "B", "B", "W", "W", "W", "W"], "cartesian_positions_angstrom": [[3.276, 3.285, -16.796], [1.095, 1.093, -16.796], [1.097, 5.463, -16.794], [-1.096, 3.284, -16.794], [1.091, 3.278, -16.068], [-1.09, 5.468, -16.067], [1.09, 7.648, -16.066], [-1.09, 1.098, -16.066], [0.0, 6.56, -15.071], [0.001, 2.19, -15.071], [2.186, 4.375, -15.039], [-2.186, 4.375, -15.04], [2.185, 2.19, -14.324], [0.0, 4.375, -14.322], [-2.186, 2.19, -14.319], [-0.0, 0.005, -14.321], [2.187, 4.407, -12.643], [-2.183, 4.342, -12.642], [-0.052, 6.558, -12.304], [0.058, 2.191, -12.303], [-2.186, 3.752, -9.98], [2.181, 5.001, -9.98], [-0.003, 4.37, -8.53], [-0.004, 0.001, -8.531], [0.05, 2.186, -6.968], [-0.048, 6.556, -6.969], [-2.185, 2.185, -5.408], [2.185, 2.185, -5.408], [-2.185, 4.37, -3.863], [2.185, 4.37, -3.863], [0.0, 0.0, -2.318], [0.0, 4.37, -2.318], [0.0, 2.185, -0.772], [0.0, 6.555, -0.772], [2.185, 6.555, 0.772], [2.185, 2.185, 0.772], [-2.185, 4.37, 2.318], [2.185, 4.37, 2.318], [0.0, 0.0, 3.863], [0.0, 4.37, 3.863], [0.0, 2.185, 5.408], [0.0, 6.555, 5.408], [-2.187, 2.187, 6.958], [2.183, 2.187, 6.958], [-2.183, 4.371, 8.482], [2.187, 4.371, 8.482], [-3.268, 3.356, 10.792], [-1.086, 5.386, 10.791], [3.284, 5.386, 10.791], [1.102, 3.356, 10.792], [1.094, 5.481, 12.525], [-1.086, 3.276, 12.525], [-1.086, 7.646, 12.525], [1.094, 1.111, 12.525], [-3.27, 3.288, 13.231], [-1.089, 5.465, 13.231], [-1.089, 1.095, 13.231], [1.1, 3.288, 13.231], [-2.179, 4.377, 14.254], [2.191, 4.377, 14.254], [0.006, 6.562, 14.265], [0.006, 2.191, 14.265], [-4.364, 4.376, 14.992], [0.006, 4.376, 14.992], [-2.179, 2.191, 14.996], [-2.179, 6.561, 14.996], [-2.178, 4.377, 16.794], [0.007, 2.192, 16.796], [0.007, 6.562, 16.796], [2.192, 4.377, 16.794], [-4.365, 4.377, 17.514], [-2.18, 2.192, 17.513], [-2.179, 6.562, 17.513], [0.006, 4.377, 17.514], [-3.271, 3.285, 18.552], [-1.086, 1.098, 18.553], [-1.085, 5.469, 18.552], [1.099, 3.285, 18.552], [-3.269, 5.469, 19.269], [-1.086, 3.283, 19.269], [-1.086, 7.654, 19.269], [1.101, 5.469, 19.269]]}, "structure_relaxed_in_r2scan": {"lattice_angstrom": [[4.37, 4.37, 0.0], [-4.37, 4.37, 0.0], [2.191, 0.004, 37.811]], "species": ["W", "W", "W", "W", "B", "B", "B", "B", "B", "B", "B", "B", "W", "W", "W", "W", "Al", "Al", "Sb", "Sb", "Sb", "Sb", "Al", "Al", "Sb", "Sb", "Al", "Al", "Sb", "Sb", "Al", "Al", "Sb", "Sb", "Al", "Al", "Sb", "Sb", "Al", "Al", "Sb", "Sb", "Al", "Al", "Sb", "Sb", "Al", "Al", "Al", "Al", "W", "W", "W", "W", "B", "B", "B", "B", "B", "B", "B", "B", "W", "W", "W", "W", "W", "W", "W", "W", "B", "B", "B", "B", "B", "B", "B", "B", "W", "W", "W", "W"], "cartesian_positions_angstrom": [[3.278, 3.278, -16.789], [1.097, 1.091, -16.788], [1.094, 5.461, -16.79], [-1.089, 3.279, -16.79], [1.09, 3.275, -16.057], [-1.086, 5.465, -16.057], [1.091, 7.643, -16.062], [-1.087, 1.096, -16.062], [0.004, 6.554, -15.034], [-0.0, 2.186, -15.034], [2.186, 4.37, -15.02], [-2.182, 4.369, -15.02], [2.187, 2.185, -14.323], [0.002, 4.37, -14.31], [-2.183, 2.185, -14.321], [0.002, -0.0, -14.317], [2.192, 4.405, -12.616], [-2.188, 4.334, -12.616], [-0.06, 6.551, -12.291], [0.067, 2.189, -12.29], [-2.188, 3.816, -9.962], [2.19, 4.923, -9.962], [0.001, 4.37, -8.525], [0.001, -0.0, -8.518], [0.041, 2.187, -6.957], [-0.041, 6.553, -6.957], [-2.185, 2.185, -5.408], [2.185, 2.185, -5.408], [-2.185, 4.37, -3.863], [2.185, 4.37, -3.863], [0.0, 0.0, -2.318], [0.0, 4.37, -2.318], [0.0, 2.185, -0.772], [0.0, 6.555, -0.772], [2.185, 6.555, 0.772], [2.185, 2.185, 0.772], [-2.185, 4.37, 2.318], [2.185, 4.37, 2.318], [0.0, 0.0, 3.863], [0.0, 4.37, 3.863], [0.0, 2.185, 5.408], [0.0, 6.555, 5.408], [-2.185, 2.186, 6.95], [2.185, 2.187, 6.95], [-2.18, 4.372, 8.516], [2.19, 4.372, 8.516], [-3.27, 3.348, 10.791], [-1.086, 5.398, 10.791], [3.285, 5.399, 10.791], [1.099, 3.347, 10.791], [1.099, 5.473, 12.521], [-1.084, 3.273, 12.521], [-1.084, 7.643, 12.521], [1.099, 1.103, 12.521], [-3.271, 3.281, 13.21], [-1.085, 5.466, 13.21], [-1.085, 1.096, 13.21], [1.099, 3.28, 13.21], [-2.178, 4.374, 14.253], [2.192, 4.374, 14.252], [0.007, 6.559, 14.266], [0.007, 2.188, 14.265], [-4.363, 4.374, 14.984], [0.007, 4.374, 14.984], [-2.178, 2.189, 14.988], [-2.178, 6.559, 14.988], [-2.178, 4.373, 16.747], [0.008, 2.188, 16.75], [0.008, 6.558, 16.75], [2.193, 4.373, 16.748], [-4.362, 4.374, 17.481], [-2.178, 2.188, 17.48], [-2.177, 6.558, 17.48], [0.007, 4.373, 17.481], [-3.27, 3.282, 18.528], [-1.086, 1.095, 18.529], [-1.085, 5.465, 18.528], [1.101, 3.282, 18.529], [-3.268, 5.468, 19.255], [-1.087, 3.28, 19.255], [-1.085, 7.648, 19.256], [1.1, 5.469, 19.256]]}}], "notes_on_the_results": {"notes": ["the search could add or remove atoms at the chemical potentials given, as if from a reservoir, and the interface energy includes what that gained; had the two crystals been their only source, with pure elements left over, the same cells would give 1.53 J/m², or less if those elements reacted in turn"]}, "run_times": ["structure search with the learned potential PET-MAD (82 atoms): 512 s on 16 vCPUs (Intel Xeon).", "r²SCAN relaxation in our DFT code (82 atoms): 81 s on 16 vCPUs (Intel Xeon).", "r²SCAN single point in our DFT code (82 atoms): 265 s on 16 vCPUs (Intel Xeon)."]}